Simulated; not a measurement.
{"property": "capture of carriers at a defect's level", "host": "α-quartz SiO₂", "formula": "SiO2", "space_group": "P3_221", "defect": "Sn on a site of Si next to an interstitial O", "symbol": "Sn_Si–O_i", "level": "(+2/+1)", "series": ["Capture at the levels of Sn_Si–O_i in α-quartz SiO₂", "Capture at the (+2/+1) level of Sn_Si in α-quartz SiO₂, alone and with a neighbouring defect", "Capture at the (+2/+1) level of O_i in α-quartz SiO₂, alone and with a neighbouring defect"], "method": "Every value is calculated by DFT, and not measured, in our plane-wave PAW DFT code. Each is under its method's name: the screened hybrid HSE06; DD-r²SCAN, which is r²SCAN with a share of 1/ε∞ = 0.417 of unscreened exact exchange; the middle-range hybrid HISS; or plain r²SCAN, whose gap is too narrow. The cell has 144 sites, on r²SCAN's lattice, with one mean-value k-point and smooth cutoffs centred on 510 eV (HSE06 and HISS) and 540 eV (DD-r²SCAN and r²SCAN). Each charge's start came from a search of many sites, shapes and spins in r²SCAN and HSE06, on an earlier build. HSE06 relaxed those starts. To find two states that a downhill path joins, one charge's structure is then given the other charge and relaxed. Each method relaxed both states at those spins, and followed each along the line through the minima, with closed shells kept unpolarised. Lower electronic states were searched for at both minima's structures, and not at the other points. The points take a looser SCF tolerance than the default, which moved a test's energy by under 0.2 meV. Where the carrier leaves its orbital on the defect, the difference of the two curves is extended as a straight line. Levels have Kumagai and Oba's correction (Phys. Rev. B 89, 195205), and count from that method's own band edges. The ions beyond the cell are added, as a second vibration that a point charge displaces, to the relaxation energies, Huang–Rhys factors, light, barriers and cross-sections. Cross-sections follow Alkauskas, Yan and Van de Walle (Phys. Rev. B 90, 075202), on each method's anharmonic curves. All take HSE06's electron–phonon coupling with the bands within 26 meV of the edge, uncorrected for the cell's charge, and a point charge's Sommerfeld factor at HSE06's harmonic mean mass. That analysis is by our own code. There is no spin–orbit coupling, dispersion term, vibrational entropy or narrowing of the gap by vibrations.", "lab_check": {"result": "This kind missed most of the marks that were set before it was compared with measurements. Only its levels passed. The figures are HSE06's, mostly for Si, Ge and GaN, and no gate oxide or silicon nitride was checked.", "levels": "Passed in HSE06 and DD-r²SCAN, and missed in the other two. 55 of 57 were found, and missed by 0.13 eV on average (10% of the gap), and by up to 0.67. DD-r²SCAN's missed by 0.13, HISS's by 0.18 and r²SCAN's by 0.28. Differences within a host missed by 0.14 eV, which is 90% of their mean size, though those over 0.2 eV had the right sign in 93% of pairs. The only three in oxides (Ga₂O₃ and ZnO) were all about 0.4 eV too shallow (34 to 71% of their depth). HSE06's gaps of GaN and AlN are 8% too narrow, and the other hybrids' 5 to 16% too wide. Oxides' gaps may be further off.", "relaxation_energies": "Missed. 20 were too large by 0.17 eV on average (53% of the measured mean), as an offset and not a factor, and the other hybrids' were larger still. In GaN about 0.07 eV of that comes from how the measured ones are defined. Changes within a host were good to 28%, and those over 0.1 eV had the right sign in 96% of pairs. Ten phonon energies were 37% too low, largely as they leave out the ions beyond the cell.", "light": "Missed. All 16 energies were too low, by 0.45 eV on average (17%; DD-r²SCAN's missed by 12% and HISS's by 11%) and by up to 1.3 in ZnO, though changes over 0.2 eV within a host all had the right sign. Ten widths in GaN were within 11% on average, but their order was unreliable.", "cross_sections": "Missed badly. 30 of 44 got a value. The 16 that release under three times their relaxation energy were off by a median factor of 10, and by up to 10⁵. The other 14 were off by a median factor of about 6,000, and by up to 10¹⁰ or more, nearly all too low, as were all 7 at attractive centres.", "barriers": "Missed. The cross-sections' own had a value for only 11, which missed by 0.02 eV on average, or as much as their size. Of the 16 classical barriers on the curves, 8 were under 0.1 eV, and the rest were 0.12 to 2.3 eV. So a high barrier or a small cross-section here doesn't show that the real capture is slow."}, "known_error": "A random sample, of 69 levels of 25 defects, was repeated in HSE06 in a cell about twice as large, at one k-point. In gaps over 2 eV the levels moved by 0.3% of the gap on average, the relaxation energies by 1.5% of their mean and the barriers by 5% of theirs. In narrower gaps those were 1.3%, 7% and 27%, the last mostly in a few cases. Cross-sections typically moved under twofold, but at worst by over 10⁵ (in Ge). By the later, fuller set of those repeats, about one in nine distances between the minima, and one in seven Huang–Rhys factors, moved by 10% or more. Searching 26 crossings in all coordinates changed their barriers by about 20% of their mean, and lowered 5 by over 0.1 eV. In a small cell, VASP's HSE06 repeated 172 sums of the two relaxation energies to 0.3% of their mean in the wider gaps, and to 0.5% in the narrower. In one more it ended in another electronic state, and was 55% higher. A barrier that rests on an extended curve is rough. Searching 61 defects again, with three times the random moves, found a lower state at 7 of their 183 stable charges (4%).", "definitions": "Q is the mass-weighted distance along the straight line from the higher charge's minimum (x = 0) to the lower's (x = 1). A charge's relaxation energy is its energy at the other's structure above its own minimum. Its phonon energy is from the cell's curvature along Q about that minimum, and its Huang–Rhys factor counts the phonons in its relaxation. A barrier on the curves is the least classical energy at which the two states meet, with the carrier at its band's edge. Tunnelling or a crossing off the line can make a real activation energy far lower, and a repulsive centre's field adds to it. Marcus's is (released − λ)²/4λ, for the mean relaxation energy λ, where the two are within twofold. A capture is inverted if it releases more than the final charge's relaxation energy. Light's energies are vertical ones, between the level and that band's edge. They're given where they lie in the gap and both charges keep the carrier on the defect, and don't show that it glows. A width is at half height, for a Gaussian. It takes one vibration along the line for all those in the cell, and so is narrower than they would give wherever soft and stiff ones both take part. A cross-section is for direct capture by many phonons alone, into one final structure, and is the coefficient over √(3kT/m), with the density-of-states mass. It leaves out capture through excited or hydrogen-like states, other vibrations, Auger capture and light, so a real one can be far larger. The carrier is taken to be in its band, though many oxides trap holes by themselves. A host's atom between the sites, with an empty site beside it, has sometimes just swung aside by about 1 Å, with its bonds whole. A small v is a vacancy.", "notes_with_values_in_HSE06_unless_they_name_another_method": ["Some of these results are doubtful; see the notes after them."], "band_gap_eV": {"HSE06": 7.82, "DD-r²SCAN": 10.58, "HISS": 8.97, "r²SCAN": 6.61}, "level_above_valence_band_eV": {"HSE06": 0.65, "DD-r²SCAN": 2.31, "HISS": 1.22, "r²SCAN": -0.16}, "part_of_each_relaxation_energy_from_ions_beyond_the_cell_eV": 0.33, "states": [{"charge": 2, "net_spin_μB": 2, "structure_in_HSE06": "One Sn lies between the sites, with 5 O at 1.88 to 2.39 Å. One O lies between the sites, with 1 O at 1.20 Å. Those two atoms are 3.41 Å apart.", "relaxation_energy_eV": {"DD-r²SCAN": 2.98}}, {"charge": 1, "net_spin_μB": 1, "structure_in_HSE06": "One Sn lies between the sites, with 5 O at 1.88 to 2.24 Å. One O lies 0.95 Å from a 2-fold site of O, with 1 O at 1.30 Å and 1 Sn at 2.20 Å. A 4-fold site of Si is empty, 1.19 Å from the Sn and 1.18 Å from the O. Those two atoms are 2.20 Å apart.", "relaxation_energy_eV": {"HSE06": 2.24, "DD-r²SCAN": 2.36, "HISS": 2.36, "r²SCAN": 2.03}}], "electron_capture": {"reaction": "Sn_Si–O_i(+2) + e⁻ → Sn_Si–O_i(+1)", "centre": "attractive", "energy_released_eV": {"HSE06": 7.17, "DD-r²SCAN": 8.27, "HISS": 7.76, "r²SCAN": 6.77}, "Marcus's_barrier_eV": {"DD-r²SCAN": "over 2.5"}, "emitted_light_eV": {"HSE06": 4.94, "DD-r²SCAN": 5.9, "HISS": 5.39, "r²SCAN": 4.74}}, "hole_capture": {"reaction": "Sn_Si–O_i(+1) + h⁺ → Sn_Si–O_i(+2)", "centre": "repulsive", "energy_released_eV": {"HSE06": 0.65, "DD-r²SCAN": 2.31, "HISS": 1.22, "r²SCAN": -0.16}, "Marcus's_barrier_eV": {"DD-r²SCAN": 0.01}, "absorbed_light_that_frees_the_carrier_eV": {"HSE06": 2.88, "DD-r²SCAN": 4.68, "HISS": 3.58, "r²SCAN": 1.87}}, "agreement_between_methods": {"the_level_lies": {"in the gap's lower half": "HSE06, DD-r²SCAN and HISS", "outside the gap": "r²SCAN"}}, "atoms_in_HSE06": {"orbital_that_takes_the_carrier": "By Löwdin's projections at x = 0.8 and one k-point, which can make like atoms differ, it has 49% on O1 (mostly p) and 35% on O2 (mostly p), and 0% on the half of the atoms that is furthest from the defect.", "bonds_and_near_distances_that_change_most_Å_from_+2_to_+1": ["Sn1–O1 3.414 → 2.199", "O7–Sn1 2.393 → 2.999", "Si1–O2 1.928 → 1.740", "O6–Sn1 2.118 → 2.243", "O2–O1 1.197 → 1.304", "Si2–O7 1.690 → 1.629"], "columns": "atom | place at x = 0, in Å from the defect's middle | move to x = 1, in Å | moments at x = 0 and 1, in μB | Bader charges likewise", "nearest_atoms": ["Sn1 | 0.44 1.32 0.86 | -0.14 -0.30 -0.16 | 0.00 0.01 | 2.61 2.61", "O1 | -0.72 -1.38 -0.87 | 1.67 0.95 0.05 | 1.13 0.55 | 0.21 -0.30", "O2 | 0.40 -1.14 -1.21 | -0.24 -0.24 -0.02 | 0.72 0.39 | -0.26 -0.52", "O3 | -0.69 -0.14 1.43 | -0.09 -0.23 0.00 | 0.02 0.00 | -1.46 -1.45", "O4 | -0.12 1.74 -0.88 | -0.08 0.36 0.14 | 0.00 0.00 | -1.48 -1.47", "O5 | 2.11 0.45 0.70 | 0.04 0.42 0.34 | 0.01 0.01 | -1.43 -1.44", "O6 | -0.37 2.62 2.32 | 0.05 -0.08 -0.09 | 0.00 0.00 | -1.59 -1.62", "O7 | 1.49 3.47 1.01 | 0.11 0.23 0.05 | 0.00 0.00 | -1.64 -1.67", "Si2 | 2.65 4.17 0.00 | 0.05 0.09 -0.01 | 0.00 0.00 | 3.35 3.35"]}, "host_crystal": {"primitive_cell_Å": ["4.9192 0.0000 0.0000", "-2.4596 4.2602 0.0000", "0.0000 0.0000 5.4160"], "supercell_matrix": [[-2, 1, 0], [-2, -3, 0], [2, 1, 2]], "nearest_image_Å": 13, "means_over_directions_in_r²SCAN": {"optical_permittivity": 2.4, "static_permittivity": 4.5, "mean_longitudinal_optical_phonon_meV": 124}, "masses_of_one_band_and_valley_in_HSE06": {"electron": {"density_of_states": 0.49, "harmonic_mean": 0.49}, "hole": {"density_of_states": 4.2, "harmonic_mean": 3.0}}}, "notes_on_the_results": {"notes_with_values_in_HSE06_unless_they_name_another_method": ["In Sn_Si–O_i(+2), Sn has left its site.", "In Sn_Si–O_i(+1), Sn has left its site.", "In HSE06, DD-r²SCAN, HISS and r²SCAN some points on the line weren't obtained, so there are no curves.", "In r²SCAN the level lies outside the gap, so one of the two charges would give up its carrier to a band.", "A level that involves a strongly relaxed state can depend on the cell. "]}, "run_times": ["HSE06 relaxation and search for lower electronic states in our DFT code, 3 runs (145 atoms): 23 to 34 s each on one H100.", "HSE06 in our DFT code: both charges' relaxations, the points of both curves, and the searches for lower electronic states (145 atoms): 286 s on one H100.", "HSE06 relaxation of the perfect supercell, and band edges in the primitive cell, in our DFT code (144 atoms): 15 s on one H200.", "DD-r²SCAN in our DFT code: both charges' relaxations, the points of both curves, and the searches for lower electronic states (145 atoms): 538 s on one H100.", "DD-r²SCAN relaxation of the perfect supercell, and band edges in the primitive cell, in our DFT code (144 atoms): 14 s on one H200.", "HISS in our DFT code: both charges' relaxations, the points of both curves, and the searches for lower electronic states (145 atoms): 346 s on one H100.", "HISS relaxation of the perfect supercell, and band edges in the primitive cell, in our DFT code (144 atoms): 24 s on one H200.", "r²SCAN in our DFT code: both charges' relaxations, the points of both curves, and the searches for lower electronic states (145 atoms): 594 s on 32 vCPUs (AMD EPYC).", "r²SCAN relaxation of the perfect supercell, and band edges in the primitive cell, in our DFT code (144 atoms): 10 s on 32 vCPUs (AMD EPYC)."]}